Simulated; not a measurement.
{"formula": "La3AsS2", "space_group": "Immm", "property": "band gap", "method": {"name": "HSE06, without phonons or spin–orbit coupling", "program": "dft", "known_error": "In our tests HSE06 closed several narrow gaps, of up to 0.3 eV, and an optical one of 0.75 eV. A zero can also be false where the real crystal has a lower symmetry."}, "notes": ["The calculation keeps the crystal's symmetry, so it could miss a gap that needs orbitals or charges to order, or atoms to pair."], "structure": {"cell": {"a": 4.231, "b": 5.976, "c": 12.645}, "sites": [["La", "2a", 0, 0, 0], ["La", "4i", 0, 0, 0.3315], ["As", "2d", 0.5, 0, 0.5], ["S", "4j", 0.5, 0, 0.1655]], "relaxed_in": "r²SCAN+rVV10", "starting_structure": "a calculated one from the Alexandria database"}, "values": {"band_gap_eV": 0.0}, "ground_state": {"method": "r²SCAN+rVV10", "program": "dft", "energy_above_hull_meV_per_atom": 0, "band_gap_eV": 0.0, "magnetic_order": "none"}, "run_times": {"this_property": ["HSE06 single point with band energies (6 atoms, 135 k-points, bands at 6 k-points): 2.0 min on 16 vCPUs (AMD EPYC)."]}}